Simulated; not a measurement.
{"formula": "C14H12Cl2Cu2N6", "space_group": "C2/c", "property": "Bader charges", "method": {"name": "r²SCAN+rVV10, with Bader's analysis of the density", "program": "our DFT code", "known_error": "In our tests on over 100 crystals, our DFT code's and VASP's mean charges of an element differed by 0.01 e in the median, and by about 0.3 e at most, in perchlorates, where our DFT code's match a calculation with all the electrons."}, "notes": ["Sites are numbered by element in the order of the structure's list, and are given only where an element's atoms differ by 0.05 e or more.", "A Bader charge is not an oxidation state: in a salt it's usually smaller, and in an alloy it also counts how the atoms share the space.", "Our own script averages the atoms' charges, and gives any maximum of the density on a bond between two like atoms of a non-metal or metalloid to those atoms.", "The remaining notes are on the crystal's structure and ground state.", "r²SCAN binds monovalent Cu in halides too weakly against divalent Cu and the metal, by 0.3 to 0.5 eV for each Cu atom in our tests against measurement. So it makes the real CuCl, CuBr and CuI unstable, and halides with less Cu too stable.", "r²SCAN+rVV10 puts Cu's and Ag's filled d levels too high, so such a compound's gap is typically 0.6 to 1.1 eV too narrow, and can close."], "values": {"mean_charges_e": {"Cu": 0.75, "C": 0.16, "N": -0.57, "H": 0.09, "Cl": -0.69}, "charges_of_unlike_sites_e": {"C1": -0.02, "C2": 0.39, "C3": 0.45, "C4": 0.01, "C5": -0.03, "C6": -0.02, "C7": 0.36, "N1": -0.17, "N2": -0.68, "N3": -0.87}, "mean_basin_volumes_Å3": {"Cu": 14.1, "C": 9.6, "N": 10.7, "H": 5.7, "Cl": 31.0}}, "structure": {"cell": {"a": 7.28, "b": 14.938, "c": 13.283, "beta": 98.99}, "sites": [["Cu", "8f", 0.0239, 0.0173, 0.3688], ["C", "8f", 0.0086, 0.384, 0.4599], ["C", "8f", 0.0199, 0.2469, 0.9579], ["C", "8f", 0.0287, 0.2012, 0.4577], ["C", "8f", 0.0336, 0.3401, 0.955], ["C", "8f", 0.066, 0.339, 0.3771], ["C", "8f", 0.0763, 0.2469, 0.374], ["C", "8f", 0.0895, 0.1877, 0.7892], ["N", "8f", 0.0203, 0.0995, 0.9325], ["N", "8f", 0.0238, 0.1113, 0.4762], ["N", "8f", 0.0477, 0.1807, 0.8916], ["H", "8f", 0.0025, 0.456, 0.0457], ["H", "8f", 0.0737, 0.3758, 0.8907], ["H", "8f", 0.1024, 0.3797, 0.3157], ["H", "8f", 0.1203, 0.2097, 0.3121], ["H", "8f", 0.1685, 0.2494, 0.7846], ["H", "8f", 0.175, 0.13, 0.7764], ["Cl", "8f", 0.2387, 0.0441, 0.2567]], "relaxed_in": "r²SCAN+rVV10", "starting_structure": "a measured one from the Crystallography Open Database"}, "ground_state": {"method": "r²SCAN+rVV10", "program": "our DFT code", "energy_above_hull_meV_per_atom": 267, "magnetic_order": "none"}, "notes_on_the_results": {"notes": ["The remaining notes are on the crystal's structure and ground state.", "Its volume ends 6% smaller than in the measured structure from which it began. The calculation leaves out thermal and zero-point expansion."]}, "run_times": {"this_property": ["Our DFT code, r²SCAN+rVV10 single point with Bader charges (72 atoms, 60 k-points): 50 s on 16 vCPUs (AMD EPYC)."]}}